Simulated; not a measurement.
{"formula": "Pb2ZrTiO6", "space_group": "R3m", "property": "point defect", "of": {"defect": "interstitial Fe"}, "method": {"name": "DD-RSH-CAM supercell at one k-point, with the atoms relaxed from where r²SCAN left them after a search in PBEsol, and corrected for its size, with r²SCAN's changes of energy in a larger supercell of 130 atoms", "program": "VASP 6.6.1, with our DFT code for the band gap and the permittivities, and pydefect 0.10.1 for the correction", "known_error": "Only four levels of V to Ni in semiconductors were checked, which were 0.5 eV from measured ones on average and up to 1.2; those tests had no larger supercell and no relaxation in the hybrid. This method failed a later check on impurities of many sorts, though it would have passed without the cases in Ge. It missed 6 of 24 measured levels, and we allowed at most a fifth. With each missed one put at a band edge, it was off by 19% of the gap on average, and a guess of mid-gap by 28%. That leaves out 82 more, which it hadn't settled or hadn't been run for. Of the 17 in hosts other than Ge it missed 3, and was off by 14%, against that guess's 25%."}, "notes": ["Charges from +4 to 0 were calculated, in a supercell of 60 atoms whose images lie 10.0 Å apart. There, at one mean-value k-point, away from Γ, VASP relaxed 50 defect structures with PBEsol, and then, with r²SCAN, the best at each charge that the defect held. A relaxation stops, often at its first step in the second functional, once it is predicted to gain under 4 meV more in the first or 8 meV in the second, and that gain is counted. One that runs out of steps may have up to 50 meV left. The size correction (after Kumagai and Oba) uses a static permittivity of 30 to 171 by axis.", "No charge more positive than +4 was calculated, though it may reach one, so a level may be missing. Only its likeliest places were calculated, so a lower one may have been missed. Only the nearest neighbours are listed, so longer bonds may be left out.", "The remaining notes are on the crystal's structure and ground state.", "In a wide-gap oxide of Ti, V, Nb, Ta, Mo or W, the gap in r²SCAN is typically 0 to 15% below the measured edge of absorption, by our tests."], "caution": "Some of these results are doubtful; see the notes after them.", "values": {"host_band_gap_eV": 4.36, "stable_charges": null, "transition_levels": [{"charges": "+4/+3", "above_valence_band_eV": null, "below_conduction_band_eV": null}, {"charges": "+3/+1", "above_valence_band_eV": null, "below_conduction_band_eV": null}, {"charges": "+1/0", "above_valence_band_eV": null, "below_conduction_band_eV": null}]}, "structure": {"cell": {"a": 5.735, "c": 14.245}, "sites": [["Pb", "3a", 0, 0, 0], ["Pb", "3a", 0, 0, 0.4975], ["Zr", "3a", 0, 0, 0.7296], ["Ti", "3a", 0, 0, 0.2297], ["O", "9b", 0.1667, 0.8333, 0.2936], ["O", "9b", 0.1768, 0.8232, 0.7987]], "relaxed_in": "r²SCAN", "starting_structure": "a calculated one from the Materials Project"}, "ground_state": {"method": "r²SCAN", "program": "our DFT code", "energy_above_hull_meV_per_atom": 31, "magnetic_order": "none"}, "notes_on_the_results": {"notes": ["VASP then relaxed the perfect cell and five of the defect's structures in DD-RSH-CAM, on the same lattice. The perfect cell's atoms moved by up to 0.05 Å, which gained 0.11 eV, and the defect's structures were given the same moves beforehand. The valence-band top is the perfect cell's highest level, moved by r²SCAN's step from its k-point to the true top, and the gap of 4.4 eV is DD-RSH-CAM's by our DFT code. These values leave out spin–orbit coupling, which narrows the ground state's gap by 0.04 eV. DD-RSH-CAM's share of exact exchange falls from 100% at short range to 16% at long range, which is the inverse of the crystal's electronic permittivity, and is half way between at 0.3 Å. Where a band edge is made of d levels whose shell isn't full, DD-RSH-CAM's gap can be far too wide: by 1 to 3 eV in the monoxides from MnO to NiO (Liu et al., 2020, J. Phys.: Condens. Matter 32, 015502). In our tests it is 0.7 eV too wide in TiO₂, whose shell is empty, and in LiCoO₂, whose cobalt has no moment, it is 6.5 eV where HSE06 gives 4.2.", "With r²SCAN, VASP also relaxed the states that are stable or nearly so in a larger supercell, of 130 atoms whose images lie 12.8 Å apart, and corrected them likewise. That changed their energies by +0.08 eV at +4, +0.14 eV at +3, +0.18 eV at +2, +0.16 eV at +1 and +0.04 eV at 0. DD-RSH-CAM wasn't run in that cell, and its energies at those charges are given the same changes. A still larger cell might move a level by up to as much again, either way.", "As the Fermi level rises through the gap, the defect's charge seems to go from +4 to +3, then +1, then 0. (+4/+3) isn't settled, and came out 1.37 eV above the valence-band top and 3.00 eV below the conduction-band bottom. (+3/+1) isn't settled, and came out 2.12 eV above the valence-band top and 2.25 eV below the conduction-band bottom. It takes more than one electron at once (negative U), and there the charge +2 lies 0.21 eV higher. (+1/0) isn't settled, and came out 2.81 eV above the valence-band top and 1.56 eV below the conduction-band bottom. No negative state was found to be stable in the gap.", "Counting from the valence-band top, the study from r²SCAN's energies, in HSE06's gap of 3.9 eV, has (+4/+3) at 1.29 eV; (+3/+2) at 2.05 eV; (+2/+1) at 2.70 eV; (+1/0) at 3.11 eV. That puts (+4/+3) 2.59 eV, (+3/+2) 1.83 eV, (+2/+1) 1.18 eV and (+1/0) 0.78 eV below HSE06's conduction-band bottom.", "At a charge of +1, with three unpaired electrons and 74% of the atoms' spin on one Fe, it has 4 O at 1.98 to 2.01 Å, and one Pb atom has moved 0.9 Å away from it. At a charge of +3, with three unpaired electrons and 97% of the atoms' spin on one Fe, it has 4 O at 1.85 Å, and one Pb atom has moved 0.9 Å away from it. At a charge of 0, with two unpaired electrons and 63% of the atoms' spin on one Fe, it has 4 O at 2.02 to 2.05 Å, and one Pb atom has moved 1.0 Å away from it. At a charge of +4, with four unpaired electrons and 90% of the atoms' spin on one Fe, it has 4 O at 1.83 Å, and one Pb atom has moved 0.8 Å away from it.", "The defect's own relaxation in DD-RSH-CAM gained 0.10 eV at +4, 0.14 eV at +3, 0.21 eV at +2, 0.90 eV at +1 and 1.86 eV at 0.", "The following capture's numbers are only for information, and aren't settled, since one of its two states isn't counted as stable. At a charge of +2 the defect can capture a hole from the valence-band top, which frees 2.33 eV. The atoms then move, by 4.0 amu^½ Å in mass-weighted distance, and give 0.52 eV to phonons, so the emission peaks at 1.81 eV. Of that relaxation, 0.27 eV is the correction for the cell's size, mostly for the ions' polarisation beyond it. The motion and its forces are only those within the cell. By the forces that set off that motion, the phonons' mean energy is 83 meV, and so the Huang–Rhys factor is 6.3. That makes the band 0.49 eV wide at half its height in the cold, and 0.51 eV at 300 K. The two states' parabolas cross 1.6 eV up, which is the classical barrier to capture without light. Any error in DD-RSH-CAM's gap passes into these energies. This capture is at the level (+3/+2), 2.33 eV above the valence-band top and 2.03 eV below the conduction-band bottom. That isn't among the levels above, since the state at a charge of +2 misses being stable by 0.21 eV where it comes nearest. In that state, with two unpaired electrons and 93% of the atoms' spin on one Fe, it has 4 O at 1.95 Å, and one Pb atom has moved 0.8 Å away from it.", "At a charge of +4 at least one starting structure didn't settle, or rearranged the whole cell, and is left out. Where Fe has a partly filled d or f shell, its levels are less sure, since its starting structures and spins come from semilocal functionals, and a hybrid too can misplace such a shell. At a charge of 0 the host's own atoms have taken moments in the hybrid, which the runs without spin lack. That can make it far too stable, so these levels and energies can't be trusted. No run was made at a negative charge, since the search stops where PBEsol shows no level of the defect's own for more electrons, so such a state isn't ruled out.", "In r²SCAN another spin lay about as low at a charge of +2, +1 and 0. The hybrid may not have been run with that spin, so such a charge may be more stable than it seems here.", "The functionals r²SCAN and HSE06 agree that this defect can turn positive (a donor level), and that it is stable at a charge of +4, +3, +2, +1 and 0. A level counts here however deep it is, and needn't dope the crystal. Further charges may be stable in each. The defect has no settled list of charges in DD-RSH-CAM. Of the levels that can be compared, (+4/+3) differs most: r²SCAN and HSE06 put it 33% and 27% of the way up their gaps, and differ by 6% of the gap. Levels that aren't settled in DD-RSH-CAM are left out of this comparison, and the functionals may differ more on those. These results aren't independent: each hybrid starts from r²SCAN's structures and spins and tries no other charge, and r²SCAN takes HSE06's band edges.", "Across a series of dopants between the atoms in this crystal, r²SCAN, HSE06 and DD-RSH-CAM only partly agree on the trend of the levels that all three give as values. Among 6 dopants, 13 pairs of those levels have the same charges and lie at least 5% of the gap apart in some functional, and all three put 9 of these pairs in the same order. That leaves out any level that one of them doesn't settle, on which they may agree less. On whether a dopant can turn positive, negative, both or neither anywhere in the gap, they agree for 5 of the 5 whose stable charges all three give.", "The remaining notes are on the crystal's structure and ground state.", "Another structure of this formula, one from the Materials Project in space group P4mm, lies 10 meV per atom below the crystal."]}, "run_times": {"this_property": ["Our DFT code, r²SCAN DFPT permittivity and Born charges with their ground state (10 atoms, 4×4×4 k-mesh, further k-points of its own for the field's response): 16 s on 4 vCPUs (AMD EPYC).", "Our DFT code, RPA@r²SCAN dielectric matrix at one q-point with its ground state (10 atoms, 4 k-points, 1,214 empty bands, 150 eV screening cutoff): 10 s on 16 vCPUs (AMD EPYC).", "Our DFT code, DD-RSH-CAM single point (10 atoms, 50 k-points): 21 s on 16 vCPUs (AMD EPYC).", "Our DFT code, DD-RSH-CAM's screened stand-in single point with band energies (10 atoms, 50 k-points, bands at 3 k-points): 44 s on 16 vCPUs (AMD EPYC).", "Our DFT code, r²SCAN single point (10 atoms, 4×4×4 k-mesh): 6 s on 4 vCPUs (AMD EPYC).", "Our DFT code, HSE06 single point with band energies (10 atoms, 50 k-points, bands at 3 k-points): 34 s on 16 vCPUs (AMD EPYC).", "Our DFT code, r²SCAN single point with band energies (10 atoms, 5×5×5 k-mesh, bands at 4 k-points): 7 s on 4 vCPUs (AMD EPYC).", "Our DFT code, r²SCAN DFPT Γ-point phonons, permittivity and Born charges with their ground state (10 atoms, 4×4×4 k-mesh, further k-points of its own for the field's response): 17 s on 16 vCPUs (AMD EPYC).", "Our DFT code, r²SCAN DFPT Γ-point phonons with their ground state (10 atoms, 320 k-points): 36 s on 16 vCPUs (AMD EPYC).", "pydefect, finite-size charge corrections, 56 runs: 2 to 4 s each on 4 vCPUs, summing to 2.2 min.", "Its runs, timed or not, include those on the perfect crystal, and the semilocal search for the defect's structures."]}}